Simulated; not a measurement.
{"formula": "FeIr5", "space_group": "Amm2", "property": "magnetic ground state among collinear orders", "method": {"name": "r²SCAN", "program": "dft", "known_error": "On metals of V to Ni other than oxides and halides in our tests, it told rightly whether a magnet has a net moment or is an antiferromagnet in 82 of 96, made strong magnets' net moments 14% too large on average, and gave moments to 13 of 22 that have no magnetic order. Its competing phases and elements may have used any of our builds. Put on one zero, their energies agreed within 0.13 meV per atom in nine of ten, but about one magnetic run in fifty ended in another state."}, "notes": ["The moments are spins alone, and a site's is that within a sphere whose radius is about 0.4 of its atom's shortest bond.", "A label such as Ir1 counts that element's sites, in the structure's order.", "The values with spin–orbit coupling rest on a further run, with no atom moved and the spins started along c. All the others leave it out.", "The polarisation is averaged over about 0.1 eV.", "Moments that are too large can reverse the polarisation's sign, as they do in iron.", "r²SCAN puts the magnetic metals Cr, Fe and Co too low in energy beside many of their compounds, so one that has been made can seem unstable, most of all where that element is among its competing phases.", "In our tests r²SCAN made most magnetic metals' net moments too large, a few by over half. A weak moment can be several times too large, and even a large one may not be real."], "caution": "Some of these results are doubtful; see the notes after them.", "structure": {"cell": {"a": 4.361, "b": 2.725, "c": 14.083}, "sites": [["Fe", "2a", 0, 0, 0], ["Ir", "2a", 0, 0, 0.3339], ["Ir", "2a", 0, 0, 0.6623], ["Ir", "2b", 0.5, 0, 0.1079], ["Ir", "2b", 0.5, 0, 0.4448], ["Ir", "2b", 0.5, 0, 0.7782]], "relaxed_in": "r²SCAN", "starting_structure": "a calculated one from the Alexandria database"}, "values": {"magnetic_order": "ferromagnetic", "kind_of_order_is_decided_in_this_method": true, "net_moment_μB_per_formula_unit": 3.12, "magnetisation_T": 0.43, "site_moments_μB": {"Fe": 3.17, "Ir1": -0.1, "Ir3": 0.06, "Ir4": 0.09, "Ir5": 0.04}, "spin_polarisation_at_fermi_level_percent": 10, "with_spin_orbit": {"sizes_of_spin_moments_μB": {"Fe": 3.15}, "net_spin_moment_μB_per_formula_unit": 3.12}, "without_it_on_the_same_k_points": {"sizes_of_spin_moments_μB": {"Fe": 3.16}, "net_spin_moment_μB_per_formula_unit": 3.07}, "list_of_orders": [{"order": "parallel spins", "energy_meV_per_magnetic_atom": 0}, {"order": "spins opposed in none of the Fe–Fe pairs at 2.72 Å, none at 4.36 Å and all at 7.17 Å", "energy_meV_per_magnetic_atom": 8.7}, {"order": "spins opposed in none of the Fe–Fe pairs at 2.72 Å, all at 4.36 Å and none at 7.17 Å", "energy_meV_per_magnetic_atom": 11.3}, {"order": "spins opposed in none of the Fe–Fe pairs at 2.72 Å, all at 4.36 Å and half at 7.17 Å", "energy_meV_per_magnetic_atom": 11.5}, {"order": "spins opposed in all of the Fe–Fe pairs at 2.72 Å, none at 4.36 Å and half at 7.17 Å", "energy_meV_per_magnetic_atom": 105}]}, "ground_state": {"method": "r²SCAN", "program": "dft", "energy_above_hull_meV_per_atom": 71}, "notes_on_the_results": {"notes": ["By their coarse meshes of k-points, the list's energies can be several meV off.", "Another structure of this formula, one from Alexandria in space group Cmmm, lies 49 meV per atom below the crystal.", "This is the lowest state found from ten collinear starts. The list's distances and energies, per Fe, are from rougher runs with fewer k-points, on the structure relaxed from parallel spins. With the two compared states relaxed and with the full k-points, the best other state (spins opposed in none of the pairs at 2.72 Å, all at 4.36 Å and none at 7.17 Å) lies 4.8 meV per Fe higher. The list leaves out further states, from +12.5 up."]}}